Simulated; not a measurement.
{"formula": "RbNaCoI4", "space_group": "P2_1/m", "property": "magnetic ordering temperature, exchange couplings and magnons", "method": {"name": "r²SCAN+U+rVV10 (U = 2.3 eV on Co) fit to collinear orders' energies, with a classical Monte Carlo", "program": "The DFT code and UppASD 6.0.2", "known_error": "On oxides and fluorides with a U it was mostly too low, and came within a quarter of the measured ordering temperature for 7 of 9 in our first test but only 1 of 11 in a second, where it gave 0.1 to 2 times the measured one, and it was far too high for a ferromagnetic iodide."}, "notes": ["These values belong to the calculated collinear order, which may well not be the real one, and another order would have others.", "The couplings are from the energies of collinear orders, with the relaxed crystal held. 15 runs were made, in cells of up to 28 atoms. The k-meshes have 12 to 27 points.", "The Curie–Weiss temperature is much rougher than an ordering temperature, and can have the wrong sign where couplings compete.", "A coupling's neighbours are the number of such pairs that an atom of its first site has, on average.", "With the same couplings, quantum spins S would have mean-field and Curie–Weiss temperatures (S + 1)/S times as large as these classical ones.", "With a U the couplings and magnons may still be too strong. Classical spins order too low, which can hide that in the temperature.", "The values leave out spin–orbit coupling.", "The remaining notes are on the crystal's structure and ground state.", "In our tests on five chlorides and bromides, the gap in r²SCAN with a U was up to 1.5 eV too narrow.", "With spin–orbit coupling a gap in r²SCAN+U+rVV10 is usually too narrow, so it needn't be nearer the real one than the gap without.", "r²SCAN+U+rVV10 can choose the wrong magnetic order, or give one to a crystal that really has none."], "caution": "Some of these results are doubtful; see the notes after them.", "values": {"neel_temperature_K": null, "mean_field_temperature_K": null, "curie_weiss_temperature_K": -10, "model_keeps_the_order": null, "magnon_bandwidth_meV": null, "mean_spins_with_what_they_induce_μB": {"Co": 3.0}, "chief_couplings": [{"pair": "Co–Co", "distance_Å": 6.72, "neighbours": 2, "spins": "half opposed", "J_meV": -0.11}, {"pair": "Co–Co", "distance_Å": 7.21, "neighbours": 2, "spins": "half opposed", "J_meV": -0.29}, {"pair": "Co–Co", "distance_Å": 7.42, "neighbours": 2, "spins": "opposed", "J_meV": -0.09}, {"pair": "Co–Co", "distance_Å": 7.99, "neighbours": 2, "spins": "opposed", "J_meV": -0.77}, {"pair": "Co–Co", "distance_Å": 9.34, "neighbours": 2, "spins": "half opposed", "J_meV": -0.06}]}, "structure": {"cell": {"a": 7.419, "b": 7.995, "c": 9.608, "beta": 107.83}, "sites": [["Rb", "2e", 0.2318, 0.25, 0.0568], ["Na", "2e", 0.2324, 0.25, 0.5604], ["Co", "2e", 0.7834, 0.25, 0.6801], ["I", "2e", 0.5563, 0.25, 0.4153], ["I", "2e", 0.598, 0.25, 0.8714], ["I", "4f", 0.0148, -0.0042, 0.7247]], "relaxed_in": "r²SCAN+U+rVV10 (U = 2.3 eV on Co)", "starting_structure": "a calculated one from the Alexandria database"}, "ground_state": {"method": "r²SCAN+U+rVV10", "program": "dft", "energy_above_hull_meV_per_atom": 21, "magnetic_order": "antiferromagnetic"}, "notes_on_the_results": {"notes": ["They are fitted to E = −Σ J e·e over pairs of unit vectors, so a positive J favours parallel spins. There are 6 couplings, out to 9.3 Å, which take in those of longer bonds. Of the couplings, 1 is too small to tell from none, and taken as none. The fit misses the energies by 0.04 meV per spin, where those energies span 2.2 meV per spin. So large a misfit could hide weak couplings that matter, so the results are rough.", "All of one atom's couplings add up to: Co +1.73 meV. In such a sum each counts as positive where it favours this order. In the model, parallel spins lie 2.2 meV per spin above this order, with the structure held.", "Cooled in UppASD, the model ends in a spiral or canted state, 0.02 meV per spin below this order. That gain is 2.0% of the cooled state's energy. In that state the Co–Co pairs at 7.21 Å that are parallel in this order have a mean cosine of −0.12, and the Co–Co pairs at 7.21 Å that are opposed in this order have a mean cosine of −0.12. The gain is under twice what the fit misses its own energies by, so it doesn't show which state is really lower.", "In a classical Monte Carlo (UppASD) the cooled state orders at 2.3 K, against 6.7 K in mean field. Since that state isn't the collinear order that was calculated, neither of its temperatures is given as a value. In one direction the order has next to no stiffness, so the Monte Carlo's figure depends much on the shape of the sample that was simulated, and isn't given as a value.", "The remaining notes are on the crystal's structure and ground state.", "The ground state's band edges weren't searched for again with spin–orbit coupling, so its gap with that may be too wide."]}, "run_times": {"this_property": ["r²SCAN+U+rVV10 single point, 15 runs (spin-polarised): from 16 s (14 atoms, 3×3×3 k-mesh) to 41 s (28 atoms, 12 k-points) on 16 vCPUs (Intel Xeon), summing to 6.9 min.", "UppASD, classical Heisenberg Monte Carlo temperature scan with the model's ground state (4 spins and 20 couplings per cell, supercells of some thousands of spins): 79 s on 16 vCPUs (Intel Xeon).", "Together these used 2.2 vCPU-hours."]}}